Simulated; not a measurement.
{"material": "amorphous Ti₈₄Te₁₆ oxide", "nominal_atomic_percent": {"O": 66.67, "Te": 5.33, "Ti": 28.0}, "how_its_cells_were_made": "The learned potential PET-MAD-S 1.6 cooled 6 melts of about 100 atoms (starting temperature 2900 to 3200 K) at 63 to 71 K/ps, with its pressure corrected to DFT's, to 45% of their starting temperature, and then to 300 K in a few ps. VASP, in r²SCAN+rVV10 without spin, then relaxed each glass's atoms and volume at 0 K. Springs kept the hot anions from pairing. So fast a quench leaves more disorder than a real glass has, and the composition may really crystallise or unmix.", "cell": "Number 1 of 6. One cell's values scatter about the glass's.", "atoms_in_the_cell": {"O": 66, "Te": 5, "Ti": 28}, "structure": {"method": "A learned potential's quench, last relaxed in r²SCAN+rVV10 by our DFT code.", "cubic_cell_side_angstrom": 10.634, "positions_angstrom": {"O": [[6.42, 4.7, 7.84], [4.54, 10.44, 0.42], [0.43, 5.83, 2.61], [9.43, 5.47, 4.53], [1.77, 7.25, 4.76], [9.71, 1.46, 10.42], [3.01, 4.94, 8.32], [4.83, 5.17, 10.18], [2.16, 0.33, 1.25], [10.18, 0.04, 1.63], [2.71, 10.32, 8.69], [5.32, 7.94, 1.54], [7.54, 0.46, 1.45], [3.93, 4.76, 5.7], [8.54, 5.65, 8.69], [2.32, 4.77, 3.56], [4.26, 6.95, 3.95], [7.93, 3.76, 5.97], [0.86, 3.86, 5.38], [6.82, 6.95, 10.37], [0.47, 3.4, 1.52], [2.89, 2.19, 4.5], [1.04, 8.48, 1.8], [2.32, 2.2, 7.52], [0.36, 6.09, 6.54], [8.25, 3.75, 0.52], [8.81, 10.55, 8.82], [6.69, 6.23, 5.56], [4.98, 0.81, 3.32], [6.24, 2.05, 5.71], [6.78, 10.02, 6.52], [1.08, 0.62, 5.96], [1.51, 1.79, 10.06], [4.21, 0.77, 6.04], [9.15, 7.41, 2.67], [8.48, 3.0, 8.61], [6.42, 1.35, 8.49], [1.17, 1.3, 3.1], [5.81, 2.67, 1.17], [9.56, 6.01, 0.21], [10.26, 9.49, 4.07], [5.23, 8.97, 5.04], [2.52, 4.26, 0.0], [8.6, 1.37, 6.68], [9.35, 8.57, 0.25], [2.69, 9.78, 3.65], [10.02, 7.83, 8.51], [0.34, 3.94, 9.01], [9.83, 2.12, 4.33], [4.11, 5.19, 1.83], [2.07, 7.37, 8.4], [7.66, 2.94, 3.14], [7.1, 9.55, 10.17], [3.92, 2.31, 9.78], [3.98, 7.65, 9.93], [8.22, 8.19, 5.28], [4.78, 3.13, 7.3], [2.97, 9.07, 6.48], [3.23, 2.67, 1.83], [1.59, 6.36, 0.5], [5.19, 9.41, 8.6], [7.39, 7.96, 7.89], [7.37, 0.55, 4.14], [6.83, 5.46, 2.21], [4.76, 7.11, 7.19], [5.14, 3.61, 3.93]], "Te": [[8.44, 4.46, 2.24], [8.41, 5.59, 6.13], [8.52, 8.93, 3.59], [9.7, 1.56, 8.32], [0.64, 7.83, 7.16]], "Ti": [[10.46, 7.21, 1.34], [6.54, 1.55, 2.4], [0.96, 2.13, 4.85], [8.81, 10.39, 0.26], [3.12, 0.69, 10.21], [6.49, 8.0, 6.31], [2.62, 0.47, 6.92], [0.57, 1.59, 1.05], [5.39, 8.92, 10.63], [2.06, 3.3, 8.95], [4.68, 5.06, 7.37], [6.71, 2.9, 7.44], [5.69, 6.25, 0.98], [0.94, 9.91, 2.81], [3.75, 8.39, 8.08], [3.25, 8.31, 4.66], [4.12, 5.18, 3.73], [3.15, 1.22, 2.85], [4.45, 2.84, 5.42], [0.75, 5.56, 4.64], [9.32, 4.47, 9.74], [4.38, 3.54, 0.5], [2.9, 6.08, 9.89], [5.72, 0.1, 5.12], [6.88, 10.29, 8.35], [8.42, 7.35, 9.48], [8.21, 2.03, 5.0], [1.73, 4.75, 1.75]]}}, "density": {"method": "The volume that VASP's r²SCAN+rVV10 gave after the learned potential's quench.", "known_error": "It was 4% from the measured density (root mean square) in 45 oxide glasses and dense films.", "g_per_cm3": 4.19}, "thermal_conductivity": {"method": "Calculated by the harmonic theory of Allen and Feldman, in r²SCAN+rVV10 without spin, by our plane-wave PAW DFT code. That relaxed the cell's atoms again at its volume, to 0.003 eV/Å, and found its force constants by perturbation theory, at 500 eV and Γ. They were interpolated to 4×4×4 wavevectors, with the long-ranged forces of the Born charges. A mode's diffusivity sums its couplings to the others by the heat flux, and we gave that sum's delta function a Gaussian's standard deviation of 1.2 meV, which is four spacings of the lower half of the modes. The modes have Bose–Einstein statistics, and the structure is frozen at every temperature. Anharmonicity, the long free paths of sound waves, any electrons' heat and a film's interfaces are left out.", "known_error": "It usually reads low, and it failed its check on films. For about 55 bulk oxide glasses at room temperature, it gave a median 0.8 of the measured value, and 0.65 to 1.1 for eight in ten. About a quarter of those were measured as diffusivities, which we multiplied by our own heat capacities. For 19 oxide and nitride films the median was 0.8 too, but that range was 0.5 to 1.6, and it predicted the changes between one laboratory's films no better than assuming none. In–Zn and In–Ga–Zn oxides read 0.45 to 0.75, and no oxide of Hf or Zr could be checked. Other temperatures are nearly unchecked, and the cold values can be much lower still, as Si₃N₄'s was at 100 K.", "at_300_k_w_per_m_k": 1.01, "along_x_y_and_z_at_300_k_w_per_m_k": [1.02, 1.1, 0.925], "by_temperature_w_per_m_k": {"100 K": 0.465, "150 K": 0.671, "200 K": 0.822, "250 K": 0.933, "300 K": 1.01, "400 K": 1.11, "500 K": 1.17, "600 K": 1.21}}, "dielectric_response": {"method": "Perturbation theory in r²SCAN+rVV10 by our DFT code, on a shifted 2×2×2 mesh, with the ions' part from the harmonic modes at Γ. One soft mode can dominate that part in a cell.", "known_error": "These weren't themselves checked against measurements. In 356 oxide cells both constants were a median 2% above those of a method in VASP, whose static constant erred by about 25% against measured oxides. That one was 1.6 to 1.8 times too high for five of nine films with much La or Zr, and only 0.4 to 0.6 of the four highest measured constants, those of Nb₂O₅, SrTa₂O₆, LaLuO₃ and a bismuth borate.", "electronic_dielectric_constant": 5.41, "static_dielectric_constant": 28.7, "mean_born_charges_e": {"O": -2.59, "Te": 4.4, "Ti": 5.33}}, "run_times": ["r²SCAN+rVV10 relaxation, perturbation theory with a field and Allen–Feldman sums in our DFT code (99 atoms): 519 s on 16 vCPUs (AMD EPYC)."]}